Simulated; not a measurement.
{"formula": "Sc2VAl3", "space_group": "R-3m", "property": "plasma frequency and Fermi velocity", "method": {"name": "r²SCAN", "program": "The DFT code and BoltzTraP2 26.3.1", "known_error": "In our tests on 28 metals, its plasma frequencies missed the measured ones by 13% in the median and were mostly too high, most of all in the magnets Fe and FeSn, at 1.7 and 2.6 times the measured."}, "notes": ["BoltzTraP2 interpolated the bands from 290 irreducible k-points. The sums over the Fermi surface are at 300 K, without spin–orbit coupling. The plasma frequency is Drude's, unscreened. All electrons are taken to have one mean free path λ, which isn't calculated. Correlations that make electrons heavier are left out.", "These are the figures of the magnetic order that is given, and can change much with that order.", "The remaining notes are on the crystal's structure and ground state.", "r²SCAN can give a metal moments that are too large, or that the real one lacks, and can choose the wrong order."], "structure": {"cell": {"a": 5.385, "c": 13.026}, "sites": [["Sc", "6c", 0, 0, 0.3725], ["V", "3a", 0, 0, 0], ["Al", "9d", 0.5, 0, 0.5]], "relaxed_in": "r²SCAN", "starting_structure": "a calculated one from the Alexandria database"}, "values": {"plasma_frequency_eV": 2.63, "rms_fermi_velocity_1e5_m_per_s": 3.01, "resistivity_times_mean_free_path_1e-16_ohm_m2": 22.7, "lowest_plasma_frequency_eV": 1.22, "highest_plasma_frequency_eV": 3.1, "resistivity_times_mean_free_path_along_best_axis_1e-16_ohm_m2": 16.5, "resistivity_times_mean_free_path_along_worst_axis_1e-16_ohm_m2": 94.4}, "ground_state": {"method": "r²SCAN", "program": "dft", "energy_above_hull_meV_per_atom": 0, "magnetic_order": "antiferromagnetic"}, "notes_on_the_results": {"notes": ["The plasma frequency is 3.10 eV in the ab plane and 1.22 along c, with a root mean square of 2.63. On their own k-mesh, these sums have 0.53 states per eV and atom at the Fermi level.", "The resistivity times λ is 16.5 × 10⁻¹⁶ Ω m² in the ab plane and 94.4 along c, with a harmonic mean of 22.7."]}, "run_times": {"this_property": ["r²SCAN single point with band energies, 5 runs (12 atoms, 500 k-points, spin-polarised): from 24 s (bands at 290 k-points) to 33 s (bands at 320 k-points) on 16 vCPUs (AMD EPYC), summing to 2.2 min.", "BoltzTraP2, band interpolation and Boltzmann transport, 3 runs (12 atoms, 14 bands): from 4 s (48 irreducible k-points) to 4 s (290 irreducible k-points) on 4 vCPUs (Intel Xeon), summing to 12 s.", "Together these used 37 vCPU-minutes."]}}